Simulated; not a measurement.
{"formula": "V2Ni9Ge", "space_group": "P4/mmm", "property": "magnetic ground state among collinear orders", "method": {"name": "r²SCAN", "program": "dft", "known_error": "On metals of V to Ni other than oxides and halides in our tests, it told rightly whether a magnet has a net moment or is an antiferromagnet in 82 of 96, made strong magnets' net moments 14% too large on average, and gave moments to 13 of 22 that have no magnetic order. Its competing phases and elements may have used any of our builds. Put on one zero, their energies agreed within 0.13 meV per atom in nine of ten, but about one magnetic run in fifty ended in another state."}, "notes": ["The moments are spins alone, and a site's is that within a sphere whose radius is about 0.4 of its atom's shortest bond.", "Plain r²SCAN's moments in the antiferromagnetic metals that we tested were about right where the measured ones are large, but 1 to 2 μB too high where those are about 2 μB or less. Plain r²SCAN also gives moments, small or large, to many metals that have no magnetic order."], "caution": "Some of these results are doubtful; see the notes after them.", "structure": {"cell": {"a": 3.524, "c": 10.594}, "sites": [["V", "2g", 0, 0, 0.3321], ["Ni", "1c", 0.5, 0.5, 0], ["Ni", "2e", 0, 0.5, 0.5], ["Ni", "2h", 0.5, 0.5, 0.3344], ["Ni", "4i", 0, 0.5, 0.17], ["Ge", "1a", 0, 0, 0]], "relaxed_in": "r²SCAN", "starting_structure": "a calculated one from the Alexandria database"}, "values": {"magnetic_order": "antiferromagnetic", "kind_of_order_is_decided_in_this_method": false, "net_moment_μB_per_formula_unit": 0.0, "site_moments_μB": {"V": [0.72, -0.72]}, "list_of_orders": [{"order": "the ground state's order (spins opposed in all of the V–V pairs at 3.52 Å, all at 3.56 Å and none at 7.04 Å)", "energy_meV_per_magnetic_atom": -1.5}, {"order": "parallel spins (0.2 μB on Ni)", "energy_meV_per_magnetic_atom": 0}, {"order": "spins opposed in all of the V–V pairs at 3.52 Å, all at 3.56 Å and 1/5 at 7.04 Å", "energy_meV_per_magnetic_atom": 5.7}, {"order": "spins opposed in none of the V–V pairs at 3.52 Å, all at 3.56 Å and none at 7.04 Å (0.6 μB on V and 0.2 μB on Ni)", "energy_meV_per_magnetic_atom": 9.2}]}, "ground_state": {"method": "r²SCAN", "program": "dft", "energy_above_hull_meV_per_atom": 30}, "notes_on_the_results": {"notes": ["By their coarse meshes of k-points, the list's energies can be several meV off.", "The magnetic order is undecided, since the lowest states are too close to rank with confidence. One of them has a net moment of 1.5 μB per formula unit, and the values are for another. Spins are opposed in all of the V–V pairs at 3.52 Å and in all at 3.56 Å.", "This is the lowest state found from 14 collinear starts. The list's distances and energies, per V, are from rougher runs with fewer k-points, on the structure relaxed from parallel spins. With the two compared states relaxed and with the full k-points, this state lies 2.0 meV per V below parallel spins. The list leaves out further states, from +10.6 up."]}}